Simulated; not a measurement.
{"formula": "Ti4Ni2As3", "space_group": "Amm2", "property": "optical response and colour of a metal", "method": {"name": "r²SCAN", "program": "dft", "known_error": "In our tests on 21 metals, its reflectance near 633 nm missed the measured one by 4 percentage points in the median, but by 19 to 28 in copper, TiN and AuAl₂, and in an earlier test by 38 in VN."}, "notes": ["The spectrum is that of independent particles, without local fields or spin–orbit coupling. The free electrons' damping isn't calculated, but taken as 0.1 eV. The transitions between bands are smeared by 0.1 eV, and their lifetimes, which would smooth peaks and dips, are left out.", "A reflectance is a flat surface's at normal incidence, and the colour is that of its mirror reflection in daylight. They and ε are means over polarisations. The film is free-standing and has that mean ε, and the sunlight is AM1.5G. The sphere is far smaller than the wavelength, and a value for a range is a mean over photon energy.", "The lowest plasmon is taken as the first energy at which ε₁ rises through zero with an ε₂ under 2, or under 5 if that zero is sharp. The strongest peak of energy loss can lie far higher. Over 8 eV ε₁ often grazes zero, so the plasmon can be many eV wide, and another zero could have counted. Its energy hasn't been tested against measurement."], "structure": {"cell": {"a": 3.554, "b": 11.186, "c": 6.508}, "sites": [["Ti", "2a", 0, 0, 0], ["Ti", "2b", 0.5, 0, 0.3401], ["Ti", "4d", 0, 0.2026, 0.3781], ["Ni", "4e", 0.5, 0.1304, 0.7108], ["As", "2a", 0, 0, 0.6112], ["As", "4e", 0.5, 0.1688, 0.0772]], "relaxed_in": "r²SCAN", "starting_structure": "a calculated one, made by putting other elements into a structure from the Materials Project or the Crystallography Open Database and relaxing it with the learned potential PET-OMat"}, "values": {"unscreened_plasma_energy_of_free_electrons_eV": 1.85, "least_unscreened_plasma_energy_over_polarisations_eV": 1.48, "polarisation_of_plasmon_and_onset": "along b", "lowest_plasmon_eV": 20.18, "interband_onset_eV": null, "reflectance_percent": {"450 nm": 48, "550 nm": 49, "633 nm": 50, "650 nm": 51}, "permittivity_at_633_nm": {"ε1": 2.4, "ε2": 19}, "interband_ε2": {"0.5 eV": 66, "0.75 eV": 40, "1 eV": 40, "1.25 eV": 36, "1.5 eV": 26, "2 eV": 18, "3 eV": 13, "5 eV": 10}, "colour_CIELAB": {"L*": 75, "a*": 1, "b*": 1, "C*": 2}, "sunlight_absorbed_by_an_opaque_piece_percent": 46, "daylight_through_a_10_nm_film_percent": 26, "width_of_hyperbolic_range_eV": 0.0, "absorption_of_a_small_sphere_in_water_um2_per_um3": {"400 to 700 nm": 15, "700 to 1350 nm": 4.8}, "mean_interband_ε2_from_800_to_2500_nm": 39}, "ground_state": {"method": "r²SCAN", "program": "dft", "energy_above_hull_meV_per_atom": 23, "magnetic_order": "none"}, "notes_on_the_results": {"notes": ["The free electrons' plasma energy is 1.85 eV (1.5 along a, 2.1 along b and 1.9 along c). The plasmon is given for light polarised along b, where the crystal conducts best. That polarisation's ε₁ first rises through zero at 0.16 eV, but with an ε₂ of 128 that is too damped to count as a plasmon. The lowest zero that is sharp, or has little loss, is the plasmon at 20.18 eV.", "For light polarised along b, the ε₂ of the transitions between bands is already over 1 at 0.3 eV, the lowest energy that is looked at, so no onset is given. A clear window, in which it stays under 1 just above the plasmon, is looked for only where the plasmon lies under 5 eV.", "At 633 nm, depending on the polarisation, it reflects 49% along a, 48% along b and 55% along c, a contrast of 7 points.", "The absorption of a small sphere of it in water has no strong, clear peak between 0.5 and 5 eV, but rises to 41 μm² per μm³ by 5 eV. The sphere's plasmon needs ε₁ near −3.5 and a small ε₂.", "From 2.10 eV to 3.23 eV, ε₁ is negative for one polarisation and positive for another, and that is the widest of several such stretches. But to count as hyperbolic it has to be larger in size than ε₂ in both, and no such range is 0.05 eV wide. Within that stretch it comes nearest at 2.36 eV, where ε is 5.8 + 16i along a, 4.1 + 17i along b and −2.1 + 17i along c."]}, "run_times": {"this_property": ["r²SCAN single point with independent-particle optics (9 atoms, 448 k-points, 112-point k-mesh for the optics, 136 bands, k·p interpolation between the k-points): 96 s on 4 vCPUs (AMD EPYC)."]}}